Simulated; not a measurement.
{"formula": "Ba3P2Se8", "space_group": "P2_1/c", "property": "point defect", "of": {"defect": "As on Se's site", "site": ["Se", "4e", 0.1248, 0.5472, 0.1537]}, "method": {"name": "r²SCAN+rVV10 supercell at one k-point, searched from several starting structures in PBEsol, corrected for its size, and set against HSE06's band edges", "program": "VASP 6.6.1, with our DFT code for the band edges and the permittivity, and pydefect 0.10.1 for the correction", "known_error": "Twenty-four acceptors' levels were 0.26 eV from measured ones on average, and mostly too deep; formation energies were 0.5 eV off for Schottky and Frenkel pairs, nearly all in halides, and a like calculation of neutral oxygen vacancies was 0.8 eV off."}, "notes": ["The remaining notes are on the crystal's structure and ground state.", "The gap in r²SCAN+rVV10 is typically 20 to 30% too narrow, by our tests."], "caution": "Some of these results are doubtful; see the notes after them.", "structure": {"cell": {"a": 18.019, "b": 6.888, "c": 12.241, "beta": 89.69}, "sites": [["Ba", "4e", 0.0783, 0.0083, 0.1478], ["Ba", "4e", 0.2545, 0.0682, 0.4719], ["Ba", "4e", 0.4231, 0.516, 0.3271], ["P", "4e", 0.1389, 0.5459, 0.3326], ["P", "4e", 0.3619, 0.0206, 0.1673], ["Se", "4e", 0.0695, 0.716, 0.8975], ["Se", "4e", 0.0908, 0.2309, 0.8927], ["Se", "4e", 0.1248, 0.5472, 0.1537], ["Se", "4e", 0.2486, 0.5856, 0.409], ["Se", "4e", 0.2513, 0.1429, 0.2005], ["Se", "4e", 0.3781, 0.7345, 0.0913], ["Se", "4e", 0.4199, 0.0098, 0.326], ["Se", "4e", 0.421, 0.2345, 0.0646]], "relaxed_in": "r²SCAN+rVV10", "starting_structure": "a calculated one from the Materials Project"}, "values": {"host_band_gap_eV": 2.04, "stable_charges": [2, 1, 0, -1], "transition_levels": [{"charges": "+2/+1", "above_valence_band_eV": 0.08, "below_conduction_band_eV": 1.95}, {"charges": "+1/0", "above_valence_band_eV": 0.83, "below_conduction_band_eV": 1.21}, {"charges": "0/-1", "above_valence_band_eV": 0.87, "below_conduction_band_eV": 1.16}], "formation_energy_with_fermi_level_at_valence_band_top_eV": {"+3": 1.71, "+2": 1.59, "+1": 1.67, "0": 2.5, "-1": 3.37}, "formation_energy_with_fermi_level_in_mid_gap_eV": 2.35, "growth_for_these_energies": {"favours_the_defect": "most", "chemical_potentials_from_elements_at_0_K_eV": {"As": -0.5, "Se": -0.14}, "in_equilibrium_with": ["the phases into which the crystal would decompose, in its place", "solid BaSe from the Materials Project", "solid BaSe₃ from the Materials Project", "solid Ba₂As₂Se₅ from the Materials Project"]}, "unpaired_electrons": {"+2": 1, "+1": 0, "0": 1, "-1": 0}, "capture_of_a_carrier": {"charge_before": 0, "captures": "electron", "zero_phonon_line_eV": 1.16, "relaxation_energy_eV": 0.42, "mean_phonon_energy_meV": 23, "huang_rhys_factor": 18.5, "classical_barrier_to_nonradiative_capture_eV": 0.32, "emission_peak_if_radiative_eV": 0.74, "emission_width_at_300_K_eV": 0.36}}, "ground_state": {"method": "r²SCAN+rVV10", "program": "our DFT code", "energy_above_hull_meV_per_atom": 7, "magnetic_order": "none"}, "notes_on_the_results": {"notes": ["Charges from +3 to −1 were calculated, in a supercell of 104 atoms whose images lie 13.8 Å apart. There, at one mean-value k-point, away from Γ, VASP relaxed 18 defect structures with PBEsol, and then, with r²SCAN+rVV10, the best at each charge that the defect held. A relaxation stops, often at its first step in the second functional, once it is predicted to gain under 4 meV more in the first or 8 meV in the second, and that gain is counted. One that runs out of steps may have up to 50 meV left. The size correction (after Kumagai and Oba) uses a static permittivity of 11.2 to 13.6 by axis. Of three sites it is on the one that is lowest at a charge of −1, by 0.12 and 0.18 eV in PBEsol. Its other charges were started only there, and on another site its levels may differ. Of the eight sites that Se has, only three were calculated.", "Aligned by the mean electrostatic potential, HSE06's valence-band top lies 0.31 eV below r²SCAN+rVV10's, and its conduction-band bottom 0.25 eV above r²SCAN+rVV10's, whose gap is 1.48 eV with the supercell's settings. Unless it is said below, a deep level stays put while those edges move, so its depth changes by that edge's shift.", "At a charge of −1, it has 1 P at 2.24 Å and 1 Se at 2.46 Å, where Se had 1 P at 2.21 Å, and lies 0.4 Å off the site, and one Se atom has moved 0.8 Å towards the defect's site. At a charge of 0, with one unpaired electron and 52% of the atoms' spin on one As, it has 1 P at 2.27 Å and 1 Se at 2.38 Å, where Se had 1 P at 2.21 Å, and lies 0.5 Å off the site, and one Se atom has moved 0.8 Å towards the defect's site. At a charge of +1, it has 1 P at 2.29 Å and 1 Se at 2.59 Å, where Se had 1 P at 2.21 Å, and lies 0.6 Å off the site. At a charge of +2, with one unpaired electron and 48% of the atoms' spin on one As, it has 2 Se at 2.38 to 2.45 Å and 1 P at 2.88 Å, where Se had 1 P at 2.21 Å, and lies 1.7 Å off the site, and one Se atom has moved 0.9 Å towards the defect's site.", "At a charge of +3 it or the atoms near it can rearrange, but the best such structure that was found misses being stable by 0.12 eV where it comes nearest: it has 3 Se at 2.37 to 2.80 Å, where Se had 1 P at 2.21 Å (of which 1 P is now 3.44 Å away), and lies 2.1 Å off the site, and one Se atom has moved 1.5 Å towards the defect's site.", "These energies put the crystal 7 meV per atom above its competing phases of other formulas, which is within the functional's error, so it is taken as level with them, which narrows the chemical potentials' range or fixes them.", "At a charge of 0 the defect can capture an electron from the conduction-band bottom, which frees 1.16 eV. The atoms then move, by 6.7 amu^½ Å in mass-weighted distance, and give 0.42 eV to phonons, so the emission peaks at 0.74 eV. Of that relaxation, 0.11 eV is the correction for the cell's size, mostly for the ions' polarisation beyond it. The motion and its forces are only those within the cell. By the forces that set off that motion, the phonons' mean energy is 23 meV, and so the Huang–Rhys factor is 19. That makes the band 0.23 eV wide at half its height in the cold, and 0.36 eV at 300 K. The two states' parabolas cross 0.32 eV up, which is the classical barrier to capture without light. Any error in HSE06's gap passes into these energies. Stiff modes rule the phonons' mean energy, so the Huang–Rhys factor is a lower bound. In our tests in GaN, this method's emission peaks were 0.15 to 0.9 eV too low.", "That near the valence-band top, and at so high a charge, (+2/+1) may not lie in the gap at all, given the error of the correction for the cell's size.", "The level (+2/+1) lies inside r²SCAN's own valence band, and would leave the gap if it moved with that edge to HSE06's. The charge 0 is stable by only 0.02 eV, which is within this method's error, so it may not be stable at all. Only the nearest neighbours are listed, so longer bonds may be left out.", "The remaining notes are on the crystal's structure and ground state.", "Learned potentials relaxed some other structures of this formula and put them higher, and DFT didn't calculate them, so one may still be lower."]}, "run_times": {"this_property": ["Our DFT code, r²SCAN single point, 2 runs (52 atoms): 12 s (8 k-points) and 31 s (30 k-points) on 16 vCPUs (AMD EPYC).", "Our DFT code, r²SCAN single point with band energies, 3 runs (52 atoms): from 19 s (8 k-points, bands at 5 k-points) to 51 s (8 k-points, bands at 32 k-points) on 16 vCPUs (AMD EPYC), summing to 1.7 min.", "Our DFT code, HSE06 single point (52 atoms, 4 k-points): 7.3 min on 32 vCPUs (AMD EPYC).", "Our DFT code, r²SCAN DFPT Γ-point phonons, permittivity and Born charges with their ground state (52 atoms, 12 k-points, further k-points of its own for the field's response): 15 min on 16 vCPUs (AMD EPYC).", "pydefect, finite-size charge corrections, 21 runs: 2 to 4 s each on 4 vCPUs, summing to 49 s.", "Its runs, timed or not, include those on the perfect crystal, and any on an element, but not those behind its hull of competing phases."]}}